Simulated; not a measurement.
{"formula": "C4H11N2O6P", "space_group": "P2_1", "property": "Bader charges", "method": {"name": "r²SCAN+rVV10, with Bader's analysis of the density", "program": "our DFT code", "known_error": "In our tests on over 100 crystals, our DFT code's and VASP's mean charges of an element differed by 0.01 e in the median, and by about 0.3 e at most, in perchlorates, where our DFT code's match a calculation with all the electrons."}, "notes": ["Sites are numbered by element in the order of the structure's list, and are given only where an element's atoms differ by 0.05 e or more.", "A Bader charge is not an oxidation state: in a salt it's usually smaller, and in an alloy it also counts how the atoms share the space.", "Our own script averages the atoms' charges, and gives any maximum of the density on a bond between two like atoms of a non-metal or metalloid to those atoms.", "The remaining notes are on the crystal's structure and ground state.", "In a crystal of molecules, the gap in r²SCAN+rVV10 was typically 35 to 45% narrower than by G₀W₀ in our tests."], "values": {"mean_charges_e": {"C": 0.98, "H": 0.29, "P": 3.67, "O": -1.38, "N": -1.26}, "charges_of_unlike_sites_e": {"C1": 0.39, "C2": 1.55, "C3": 1.71, "C4": 0.28, "H1": 0.09, "H2": 0.08, "H3": 0.51, "H4": 0.12, "H5": 0.5, "H6": 0.66, "H7": 0.12, "H8": -0.58, "H9": 0.53, "H10": 0.53, "H11": 0.66, "O1": -1.27, "O2": -1.25, "O3": -1.26, "O4": -1.47, "O5": -1.53, "O6": -1.53, "N1": -1.33, "N2": -1.19}, "mean_basin_volumes_Å3": {"C": 6.6, "H": 4.2, "P": 3.8, "O": 18.1, "N": 13.8}}, "structure": {"cell": {"a": 8.915, "b": 4.891, "c": 10.003, "beta": 91.61}, "sites": [["C", "2a", 0.0134, -0.0153, 0.1651], ["C", "2a", 0.1225, 0.6049, 0.6394], ["C", "2a", 0.1554, 0.1485, 0.1892], ["C", "2a", 0.2215, 0.5, 0.531], ["H", "2a", 0.0434, 0.7973, 0.1128], ["H", "2a", 0.0625, 0.6008, 0.9009], ["H", "2a", 0.0855, 0.2109, 0.6975], ["H", "2a", 0.1533, 0.4028, 0.4523], ["H", "2a", 0.246, 0.8575, 0.4152], ["H", "2a", 0.2848, 0.4105, 0.1023], ["H", "2a", 0.299, 0.3471, 0.5726], ["H", "2a", 0.3239, 0.1739, 0.8578], ["H", "2a", 0.3618, 0.8389, 0.5497], ["H", "2a", 0.3927, 0.6456, 0.4126], ["H", "2a", 0.4082, 0.6546, 0.9425], ["P", "2a", 0.4409, 1.0071, 0.815], ["O", "2a", 0.1005, 0.8515, 0.6569], ["O", "2a", 0.184, 0.3073, 0.0878], ["O", "2a", 0.2348, 0.1302, 0.2903], ["O", "2a", 0.3898, 0.705, 0.8464], ["O", "2a", 0.4203, 0.582, 0.1011], ["O", "2a", 0.4533, 0.0347, 0.6657], ["N", "2a", 0.0604, 0.4107, 0.7141], ["N", "2a", 0.3092, 0.724, 0.4735]], "relaxed_in": "r²SCAN+rVV10", "starting_structure": "a measured one from the Crystallography Open Database"}, "ground_state": {"method": "r²SCAN+rVV10", "program": "our DFT code", "energy_above_hull_meV_per_atom": 155, "magnetic_order": "none"}, "notes_on_the_results": {"notes": ["The basins leave out 3% of the cell, where the density is under 0.001 electrons per bohr³.", "The remaining notes are on the crystal's structure and ground state.", "Its volume ends 5% smaller than in the measured structure from which it began. The calculation leaves out thermal and zero-point expansion."]}, "run_times": {"this_property": ["Our DFT code, r²SCAN+rVV10 single point with Bader charges (48 atoms, 90 k-points): 32 s on 16 vCPUs (AMD EPYC)."]}}